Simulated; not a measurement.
{"formula": "K2PbO3", "space_group": "Pnma", "property": "phonon spectrum", "method": {"name": "harmonic phonons by finite displacements in r²SCAN", "program": "The DFT code for the forces and phonopy 4.13 for the interpolation, with our own scripts for the force constants and sums", "known_error": "In our tests of r²SCAN on insulators without moments, the highest optical frequency at Γ, without any longitudinal shift, was typically 1.3% from the measured one (91 crystals) and the entropy at 298 K 1.2% (62), with nine in ten within about 6 and 4%, but one soft polar mode was 30% too low."}, "notes": ["The force constants are from frozen waves at 8 distinct wavevectors, on a superlattice that is at least 12 Å across.", "The LO–TO splitting is from Born charges and ε∞ found by perturbation theory with r²SCAN.", "The optical frequencies at Γ are without the shift of the longitudinal modes.", "The sums over the modes are given whether or not the crystal survives to each temperature, and leave out anharmonicity and thermal expansion.", "An instability between the calculated wavevectors could be missed, as could a weak one to a uniform strain.", "The Debye temperature is that of a Debye spectrum with the same mean frequency, and can lie far from the usual one, which rests on the sound waves.", "The dispersion's lines are in the reciprocal axes of the conventional cell, and run from Γ up to the wave that doubles the primitive cell. A point with * is interpolated, which is least sure for the lowest branches, and can make a real mode imaginary. At ζ = 0 the longitudinal modes have their shift for that direction.", "Wavevectors q are in the reciprocal axes of the conventional cell.", "The vibrations are calculated without spin–orbit coupling, which can shift them with such heavy atoms.", "The remaining notes are on the crystal's structure and ground state.", "A real form can lie above another if it is made at high pressure or temperature. DFT can also misrank two forms, as r²SCAN puts rutile above anatase, and hcp Co above bcc.", "The gap in r²SCAN is typically 20 to 30% too narrow, by our tests."], "values": {"has_imaginary_modes": false, "highest_frequency_cm-1": 618, "optical_frequencies_at_gamma_cm-1": [44, 47, 56, 68, 74, 78, 85, 88, 88, 90, 93, 100, 102, 106, 108, 109, 115, 122, 127, 129, 129, 136, 137, 138, 138, 143, 143, 144, 147, 152, 155, 166, 168, 170, 172, 173, 177, 182, 187, 219, 224, 225, 228, 234, 234, 236, 250, 272, 286, 298, 298, 357, 366, 366, 371, 416, 454, 458, 459, 464, 469, 491, 500, 503, 504, 579, 580, 595, 600], "highest_longitudinal_frequency_at_gamma_cm-1": 618, "frequencies_at_zone_boundary_cm-1": {"q = (0, 1/2, 0)": [27, 27, 28, 28, 57, 57, 77, 77, 78, 78, 87, 87, 100, 100, 100, 100, 108, 108, 111, 111, 115, 115, 130, 130, 132, 132, 137, 137, 142, 142, 148, 148, 155, 155, 167, 167, 170, 170, 184, 184, 184, 184, 224, 224, 224, 224, 235, 235, 256, 256, 280, 280, 298, 298, 364, 364, 366, 366, 456, 456, 462, 462, 476, 476, 500, 500, 501, 501, 579, 579, 598, 598], "q = (0, 0, 1/2)": [34, 34, 41, 41, 53, 53, 61, 61, 87, 87, 90, 90, 90, 90, 102, 102, 107, 107, 122, 122, 123, 123, 130, 130, 133, 133, 142, 142, 144, 144, 147, 147, 151, 151, 164, 164, 171, 171, 175, 175, 180, 180, 212, 212, 220, 220, 250, 250, 257, 257, 292, 292, 298, 298, 363, 363, 366, 366, 441, 441, 456, 456, 464, 464, 491, 491, 514, 514, 593, 593, 611, 611], "q = (0, 1/2, 1/2)": [40, 40, 41, 41, 68, 68, 68, 68, 73, 73, 90, 90, 94, 94, 101, 101, 107, 107, 118, 118, 125, 125, 129, 129, 134, 134, 138, 138, 141, 141, 147, 147, 157, 157, 165, 165, 169, 169, 174, 174, 175, 175, 214, 214, 220, 220, 245, 245, 275, 275, 283, 283, 298, 298, 364, 364, 368, 368, 436, 436, 456, 456, 468, 468, 492, 492, 514, 514, 597, 597, 604, 604], "q = (1/2, 0, 0)": [48, 48, 53, 53, 59, 59, 70, 70, 81, 81, 88, 88, 95, 95, 95, 95, 107, 107, 122, 122, 124, 124, 129, 129, 142, 142, 145, 145, 146, 146, 155, 155, 163, 163, 163, 163, 168, 168, 171, 171, 206, 206, 210, 210, 214, 214, 229, 229, 266, 266, 271, 271, 379, 379, 387, 387, 412, 412, 438, 438, 457, 457, 475, 475, 486, 486, 506, 506, 587, 587, 590, 590], "q = (1/2, 1/2, 0)": [54, 54, 54, 54, 64, 64, 64, 64, 89, 89, 89, 89, 94, 94, 94, 94, 112, 112, 112, 112, 128, 128, 128, 128, 135, 135, 135, 135, 157, 157, 157, 157, 162, 162, 162, 162, 170, 170, 170, 170, 206, 206, 206, 206, 224, 224, 224, 224, 267, 267, 267, 267, 384, 384, 384, 384, 422, 422, 422, 422, 470, 470, 470, 470, 495, 495, 495, 495, 589, 589, 589, 589], "q = (1/2, 0, 1/2)": [54, 54, 55, 55, 58, 58, 59, 59, 85, 85, 95, 95, 99, 99, 101, 101, 111, 111, 114, 114, 126, 126, 126, 126, 137, 137, 145, 145, 145, 145, 149, 149, 160, 160, 160, 160, 165, 165, 170, 170, 198, 198, 203, 203, 221, 221, 236, 236, 271, 271, 273, 273, 379, 379, 388, 388, 424, 424, 425, 425, 461, 461, 467, 467, 487, 487, 494, 494, 593, 593, 595, 595], "q = (1/2, 1/2, 1/2)": [54, 54, 54, 54, 64, 64, 64, 64, 90, 90, 90, 90, 100, 100, 100, 100, 114, 114, 114, 114, 124, 124, 124, 124, 134, 134, 134, 134, 151, 151, 151, 151, 161, 161, 161, 161, 167, 167, 167, 167, 200, 200, 200, 200, 231, 231, 231, 231, 270, 270, 270, 270, 384, 384, 384, 384, 423, 423, 423, 423, 466, 466, 466, 466, 490, 490, 490, 490, 594, 594, 594, 594]}, "dispersion_cm-1": {"(ζ, 0, 0)": {"ζ = 0": [0, 0, 0, 44, 47, 56, 68, 74, 78, 86, 88, 88, 90, 94, 100, 102, 106, 108, 109, 115, 122, 127, 129, 129, 136, 137, 138, 138, 143, 143, 147, 147, 152, 155, 166, 168, 171, 172, 173, 177, 183, 187, 219, 225, 228, 234, 234, 236, 250, 263, 272, 286, 298, 298, 357, 366, 371, 416, 454, 458, 459, 464, 469, 486, 491, 500, 503, 511, 579, 580, 595, 602], "ζ = 1/4*": [22, 29, 51, 58, 61, 63, 69, 76, 83, 86, 86, 88, 89, 92, 97, 99, 100, 106, 108, 115, 121, 128, 131, 133, 136, 137, 138, 143, 147, 149, 151, 153, 158, 159, 164, 169, 170, 173, 174, 177, 178, 188, 216, 222, 226, 230, 231, 237, 246, 266, 272, 280, 333, 339, 366, 383, 405, 410, 444, 449, 458, 463, 466, 484, 488, 497, 504, 508, 581, 583, 593, 599], "ζ = 1/2": [48, 48, 53, 53, 59, 59, 70, 70, 81, 81, 88, 88, 95, 95, 95, 95, 107, 107, 122, 122, 124, 124, 129, 129, 142, 142, 145, 145, 146, 146, 155, 155, 163, 163, 163, 163, 168, 168, 171, 171, 206, 206, 210, 210, 214, 214, 229, 229, 266, 266, 271, 271, 379, 379, 387, 387, 412, 412, 438, 438, 457, 457, 475, 475, 486, 486, 506, 506, 587, 587, 590, 590]}, "(0, ζ, 0)": {"ζ = 0": [0, 0, 0, 44, 47, 56, 68, 74, 78, 85, 88, 88, 90, 93, 100, 102, 106, 108, 109, 115, 122, 127, 129, 129, 137, 138, 138, 138, 143, 143, 144, 147, 152, 166, 168, 169, 170, 172, 173, 177, 182, 187, 219, 224, 225, 234, 234, 236, 250, 261, 272, 286, 298, 298, 357, 366, 366, 371, 454, 458, 459, 464, 469, 488, 491, 500, 503, 504, 579, 580, 595, 600], "ζ = 1/4*": [13, 14, 30, 40, 41, 63, 72, 76, 78, 84, 86, 88, 92, 96, 100, 102, 107, 109, 109, 110, 121, 126, 128, 131, 134, 135, 137, 139, 140, 143, 147, 150, 151, 160, 166, 169, 171, 171, 179, 180, 184, 186, 221, 224, 225, 230, 235, 236, 252, 259, 275, 284, 298, 298, 359, 366, 366, 369, 454, 457, 460, 463, 471, 482, 496, 500, 503, 503, 579, 580, 596, 600], "ζ = 1/2": [27, 27, 28, 28, 57, 57, 77, 77, 78, 78, 87, 87, 100, 100, 100, 100, 108, 108, 111, 111, 115, 115, 130, 130, 132, 132, 137, 137, 142, 142, 148, 148, 155, 155, 167, 167, 170, 170, 184, 184, 184, 184, 224, 224, 224, 224, 235, 235, 256, 256, 280, 280, 298, 298, 364, 364, 366, 366, 456, 456, 462, 462, 476, 476, 500, 500, 501, 501, 579, 579, 598, 598]}, "(0, 0, ζ)": {"ζ = 0": [0, 0, 0, 44, 47, 56, 68, 74, 78, 85, 88, 88, 90, 93, 100, 102, 106, 108, 109, 122, 124, 127, 129, 129, 136, 137, 138, 138, 143, 143, 144, 147, 155, 165, 166, 168, 170, 172, 173, 177, 182, 187, 219, 224, 225, 228, 234, 236, 250, 255, 286, 298, 298, 300, 357, 366, 366, 371, 416, 454, 458, 464, 464, 469, 491, 500, 504, 519, 580, 595, 600, 618], "ζ = 1/4*": [20, 24, 36, 46, 50, 50, 62, 73, 75, 81, 91, 93, 94, 95, 98, 99, 104, 109, 116, 123, 124, 127, 130, 130, 132, 138, 138, 141, 142, 143, 147, 149, 153, 155, 166, 168, 168, 170, 174, 177, 179, 185, 215, 216, 222, 223, 242, 248, 254, 255, 287, 298, 298, 298, 359, 366, 366, 368, 424, 454, 456, 462, 464, 464, 490, 494, 509, 518, 586, 595, 603, 616], "ζ = 1/2": [34, 34, 41, 41, 53, 53, 61, 61, 87, 87, 90, 90, 90, 90, 102, 102, 107, 107, 122, 122, 123, 123, 130, 130, 133, 133, 142, 142, 144, 144, 147, 147, 151, 151, 164, 164, 171, 171, 175, 175, 180, 180, 212, 212, 220, 220, 250, 250, 257, 257, 292, 292, 298, 298, 363, 363, 366, 366, 441, 441, 456, 456, 464, 464, 491, 491, 514, 514, 593, 593, 611, 611]}}, "density_of_states": {"bin_width_cm-1": 40, "percent_of_modes": [2, 10, 17, 18, 11, 7, 6, 2, 1, 4, 3, 7, 6, 0, 5, 1]}, "mean_frequency_cm-1": 232, "mean_frequency_by_element_cm-1": {"K": 130, "Pb": 125, "O": 336}, "debye_temperature_of_the_mean_frequency_K": 445, "widest_gap_cm-1": 60, "branch_groups": [{"branches": 68, "range_cm-1": [0, 519], "kinetic_energy_percent": {"O": 47, "K": 35, "Pb": 17}}, {"branches": 4, "range_cm-1": [579, 618], "kinetic_energy_percent": {"O": 94}}], "zero_point_energy_meV_per_atom": 43.2, "vibrational_free_energy_meV_per_atom": {"50 K": 43, "100 K": 39, "200 K": 22, "298 K": -5, "600 K": -126, "1000 K": -346}, "vibrational_entropy_J_per_K_mol_atoms": {"50 K": 3.6, "100 K": 10.4, "200 K": 21.8, "298 K": 30.0, "600 K": 46.2, "1000 K": 58.6}, "isochoric_heat_capacity_J_per_K_mol_atoms": {"50 K": 6.6, "100 K": 13.2, "200 K": 19.3, "298 K": 21.8, "600 K": 24.0, "1000 K": 24.6}, "isochoric_specific_heat_at_298_K_J_per_g_K": 0.393, "mean_on_site_force_constant_N_per_m": {"K": 43, "Pb": 343, "O": 130}, "rms_displacement_along_one_axis_at_298_K_Å": {"K": 0.133, "Pb": 0.094, "O": 0.128}, "rms_displacement_along_one_axis_at_0_K_Å": {"K": 0.061, "Pb": 0.033, "O": 0.067}, "rms_displacement_by_axis_at_298_K_Å": {"K": {"a": 0.136, "b": 0.125, "c": 0.137}, "Pb": {"a": 0.077, "b": 0.099, "c": 0.105}, "O": {"a": 0.115, "b": 0.122, "c": 0.144}}}, "structure": {"cell": {"a": 6.019, "b": 10.572, "c": 6.954}, "sites": [["K", "8d", 0.2314, 0.0857, 0.1117], ["Pb", "4c", 0.2689, 0.25, 0.6508], ["O", "4c", 0.3743, 0.25, 0.3736], ["O", "8d", 0.0066, 0.1158, 0.719]], "relaxed_in": "r²SCAN", "starting_structure": "a calculated one from the Materials Project"}, "ground_state": {"method": "r²SCAN", "program": "dft", "energy_above_hull_meV_per_atom": 27, "magnetic_order": "none"}, "notes_on_the_results": {"notes": ["The zone's boundary is listed only where a wave doubles the cell. The softest mode there has 65% of its kinetic energy on Pb, 20% on K and 15% on O, and moves the atoms mostly along a.", "The remaining notes are on the crystal's structure and ground state.", "The crystal lies 27 meV per atom above another structure of this formula, a measured one (COD 1527292) in space group P6_3/mcm."]}, "run_times": {"this_property": ["r²SCAN single point (24 atoms, 64 k-points): 35 s on 4 vCPUs (Intel Xeon).", "r²SCAN single point, 87 runs: from 12 s (24 atoms, 64 k-points) to 91 s (48 atoms, 32 k-points) on 16 vCPUs, summing to 57 min.", "r²SCAN DFPT permittivity and Born charges with their ground state (24 atoms, 36 k-points, further k-points of its own for the field's response): 45 s on 16 vCPUs (Intel Xeon).", "phonopy, phonon spectrum and thermal properties from given force constants (24 atoms): 3 s on 4 vCPUs (AMD EPYC).", "phonopy, phonon density of states from given force constants (24 atoms): 2 s on 4 vCPUs (AMD EPYC).", "phonopy, phonon dispersion from given force constants (24 atoms): 1 s on 4 vCPUs (AMD EPYC).", "Together these used 15 vCPU-hours."]}}